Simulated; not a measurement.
{"formula": "NaRhO2", "space_group": "R-3m", "property": "point defect", "of": {"defect": "Mg on Na's site"}, "method": {"name": "r²SCAN supercell at one k-point, searched from several starting structures in PBEsol, corrected for its size, and set against HSE06's band edges", "program": "VASP 6.6.1, with our DFT code for the band edges and the permittivity, and pydefect 0.10.1 for the correction"}, "notes": ["Charges from +1 to −1 were calculated, in a supercell of 80 atoms whose images lie 10.3 Å apart. There, at one mean-value k-point, away from Γ, VASP relaxed nine defect structures with PBEsol, and then, with r²SCAN, the best at each charge that the defect held. A relaxation stops, often at its first step in the second functional, once it is predicted to gain under 4 meV more in the first or 8 meV in the second, and that gain is counted. One that runs out of steps may have up to 50 meV left. The size correction (after Kumagai and Oba) uses a static permittivity of 6.0 to 11.0 by axis.", "Only the nearest neighbours are listed, so longer bonds may be left out. In such a compound of Rh, HSE06's gap may be too wide as well as too narrow, and the levels' depths err with it. The edges' error also passes into the formation energies of charged states, and of those with a shallow or localised carrier.", "The remaining notes are on the crystal's structure and ground state.", "In our tests on compounds of Rh, Ir, Pd, Pt or Au with oxygen or a halogen, the gap in r²SCAN was typically 30 to 50% narrower than HSE06's, which may itself be too wide."], "caution": "Some of these results are doubtful; see the notes after them.", "values": {"host_band_gap_eV": 3.22, "stable_charges": [1, 0], "further_charges_may_be_stable": true, "transition_levels": [{"charges": "+1/0", "above_valence_band_eV": 2.67, "below_conduction_band_eV": 0.55, "kind": "electron localised at the defect"}], "formation_energy_with_fermi_level_at_valence_band_top_eV": {"+1": -0.08, "0": 2.58}, "formation_energy_with_fermi_level_in_mid_gap_eV": 1.52, "growth_for_these_energies": {"favours_the_defect": "most", "chemical_potentials_from_elements_at_0_K_eV": {"Mg": -4.42, "Na": -2.35}, "in_equilibrium_with": ["elemental Rh", "solid MgO from the Materials Project", "solid NaRh₂O₄ from the Materials Project"]}, "unpaired_electrons": {"+1": 0, "0": 1}, "capture_of_a_carrier": {"charge_before": 0, "captures": "hole", "zero_phonon_line_eV": 2.67, "relaxation_energy_eV": 0.73, "mean_phonon_energy_meV": 55, "huang_rhys_factor": 13.3, "classical_barrier_to_nonradiative_capture_eV": 1.27, "emission_peak_if_radiative_eV": 1.93, "emission_width_at_300_K_eV": 0.53}}, "structure": {"cell": {"a": 3.116, "c": 15.318}, "sites": [["Na", "3a", 0, 0, 0], ["Rh", "3b", 0, 0, 0.5], ["O", "6c", 0, 0, 0.2337]], "relaxed_in": "r²SCAN", "starting_structure": "a measured one from the Crystallography Open Database"}, "ground_state": {"method": "r²SCAN", "program": "our DFT code", "energy_above_hull_meV_per_atom": 0, "magnetic_order": "none"}, "notes_on_the_results": {"notes": ["Aligned by the mean electrostatic potential, HSE06's valence-band top lies 1.01 eV below r²SCAN's, and its conduction-band bottom 0.52 eV above r²SCAN's, whose gap is 1.69 eV with the supercell's settings. Unless it is said below, a deep level stays put while those edges move, so its depth changes by that edge's shift.", "At the level (+1/0) the electron is localised on a single Rh (one with 6 O neighbours). Its energy is taken from the orbital that it fills, in the distorted cell with that orbital empty, since r²SCAN would spread it out, and moves with the conduction-band bottom from r²SCAN to HSE06. It isn't known whether the defect can turn negative, since no starting structure put a second electron into the first one's distortion.", "At a charge of +1, it has 6 O at 2.21 Å, where Na had 6 O at 2.36 Å. At a charge of 0 the defect has the localised electron. 63% of its orbital is on one Rh, with 28% in all on four O nearby. The Rh's 6 bonds to O, of 2.06 to 2.09 Å, change by between −0.01 and +0.15 Å.", "At a charge of 0 the defect can capture a hole from the valence-band top, which frees 2.67 eV. The atoms then move, by 1.6 amu^½ Å in mass-weighted distance, and give 0.73 eV to phonons, so the emission peaks at 1.93 eV. Of that relaxation, 0.15 eV is the correction for the cell's size, mostly for the ions' polarisation beyond it. The motion and its forces are only those within the cell. By the forces that set off that motion, the phonons' mean energy is 55 meV, and so the Huang–Rhys factor is 13. That makes the band 0.47 eV wide at half its height in the cold, and 0.53 eV at 300 K. The two states' parabolas cross 1.3 eV up, which is the classical barrier to capture without light. Any error in HSE06's gap passes into these energies. Stiff modes rule the phonons' mean energy, so the Huang–Rhys factor is a lower bound. In our tests in GaN, this method's emission peaks were 0.15 to 0.9 eV too low.", "At a charge of −1 the extra electrons spread widely from each of the search's usual starting structures that settled in PBEsol, whose conduction band lies too low. So three distorted starting structures were relaxed again at a k-point where that band lies 0.21 eV higher. None gave a settled structure with those electrons localised in the gap. A DX centre isn't ruled out.", "By this method an electron also traps itself in the perfect crystal, by 0.19 eV, so no more than the rest of its depth binds it to the defect.", "O₂ is taken as no richer than at 1000 K and 1 bar, and all else is at 0 K. With the Fermi level less than 0.08 eV above the valence-band top its energy is below zero, so it would form until it had pushed the Fermi level back."], "on_the_method": {"known_error": "Twenty donors' levels were 0.15 eV from measured ones on average, but the seven deeper than 0.1 eV were 0.4 off and the worst 1.4; formation energies were 0.5 eV off for Schottky and Frenkel pairs, nearly all in halides, and a like calculation of neutral oxygen vacancies was 0.8 eV off."}}, "run_times": {"this_property": ["Our DFT code, r²SCAN single point (4 atoms, 256 k-points): 4 s on 4 vCPUs (Intel Xeon).", "Our DFT code, HSE06 single point with band energies (4 atoms, 256 k-points, bands at 3 k-points): 19 s on 16 vCPUs (Intel Xeon).", "Our DFT code, r²SCAN single point with band energies (4 atoms, 500 k-points, bands at 4 k-points): 5 s on 4 vCPUs (Intel Xeon).", "Our DFT code, r²SCAN DFPT Γ-point phonons, permittivity and Born charges with their ground state (4 atoms, 432 k-points, further k-points of its own for the field's response): 22 s on 4 vCPUs (AMD EPYC).", "pydefect, finite-size charge corrections, 11 runs: 2 to 4 s each on 4 vCPUs (AMD EPYC), summing to 31 s.", "Its runs, timed or not, include those on the perfect crystal, and any on an element, but not those behind its hull of competing phases."]}}